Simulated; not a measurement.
{"material": "amorphous Zr₀.₇Si₀.₃O₁.₇₁N₀.₁₉ on GaN", "family": "amorphous insulators on GaN and silicon carbide", "design": {"channel": "GaN", "host": "Zr", "guest": "Si", "share": 0.3, "nitrogen": 0.1}, "what": "one periodic stack of amorphous Zr₀.₇Si₀.₃O₁.₇₁N₀.₁₉ and GaN(0001), with two interfaces", "formula": "Ga120Zr26H18N128O71Si11", "method": "Quenched from the melt with the learned potential PET-MAD, and partly relaxed in r²SCAN with the channel's inner planes held. The barriers use this stack's line-up, HSE06 edges for the channel, and dielectric-dependent PBE0 edges for the vibrating glass. The channel is two mirrored halves, whose backs are capped with hydrogen and face each other across a gap.", "check_against_measurements": {"summary": "Barriers for holes were compared with 18 photoemission values from three groups, mostly of simple oxides on GaN. A change of insulator within one group's values was 0.63 eV off, against 1.03 eV for predicting no change, but among the metal oxides alone it was hardly better than predicting no change. Barriers for electrons failed the same check (1.6 eV off, no better than no change), and oxynitrides, the interface's own dipole and the other properties are unchecked.", "properties": {"barrier for holes": {"bar": "missed, with an error in a change of 0.63 eV, where 0.5 was allowed and predicting no change gives 1.03", "least_change_taken_as_resolved": "0.65 eV"}}, "failed": {"barrier for electrons": "an error in a change of 1.63 eV, against a bar of 0.50 and 1.60 for predicting no change"}}, "known_limit": "Against 12 measured cases on GaN and SiC, ten of this method's conduction edges were within about 0.8 eV, as often high as low. MgO's was about 3 eV too low, and that of an oxide of Al and Ti 1.5 eV too high. So a change in the barrier for electrons between insulators was no better than predicting none.", "caveats": ["By our own rule, a cell is partly crystallised if its cations' strongest Bragg peak is over half a perfect crystal's. Glassy ones have 0.15 to 0.4 of it, and some lie between.", "The hybrid's gaps of these glasses can miss those of real films by about 2 eV either way. Silica's is 9.9 eV against a measured 8.9 (Afanas'ev and Stesmans, 2000), and MgO's barriers on GaN are 2.3 eV for holes and 0.1 for electrons, against a measured 1.2 and 2.8 (Supardan and colleagues, 2019)."], "against_photoemission": "This very pair wasn't compared. In the check's ZrO₂ on GaN, the insulator's conduction edge over the channel's valence edge is 0.32 eV below one group's measured value, and the barrier for holes is 0.75 eV above one group's measured value. Nitrogen moves the valence edge, and this design may miss by another amount.", "quench_ps": 13.8, "partly_crystallised": false, "strongest_bragg_peak_of_the_cations": 0.233, "barriers_ev": {"electrons": 2.337, "holes": 0.189}, "r2scan_gap_at_one_k_point_ev": 1.707, "largest_force_left_ev_angstrom": 0.114, "structure_from_learned_potential": {"lattice_angstrom": [[9.567, 5.524, 0.0], [-9.567, 5.524, 0.0], [0.0, 0.0, 46.342]], "sites_fractional": [["Ga", 0.9984, 0.4989, 0.6044], ["Ga", 0.1629, 0.8418, 0.6087], ["Ga", 0.987, 0.9951, 0.6025], ["Ga", 0.1686, 0.3374, 0.6062], ["Ga", 0.3315, 0.6699, 0.6071], ["Ga", 0.334, 0.176, 0.6059], ["Ga", 0.5032, 0.5065, 0.6048], ["Ga", 0.6622, 0.8387, 0.6036], ["Ga", 0.4993, 0.0039, 0.6044], ["Ga", 0.6617, 0.3345, 0.6082], ["Ga", 0.8364, 0.6666, 0.6037], ["Ga", 0.8319, 0.169, 0.6055], ["N", 0.1647, 0.673, 0.594], ["N", 0.3304, 0.005, 0.5932], ["N", 0.1603, 0.1652, 0.5927], ["N", 0.3354, 0.5053, 0.5922], ["N", 0.4953, 0.8341, 0.5903], ["N", 0.5021, 0.3395, 0.5907], ["N", 0.6705, 0.674, 0.5919], ["N", 0.8258, 0.0025, 0.59], ["N", 0.6664, 0.1724, 0.5923], ["N", 0.83, 0.4969, 0.5914], ["N", 0.0002, 0.8333, 0.5903], ["N", 0.0009, 0.3345, 0.5909], ["Ga", 0.1667, 0.6682, 0.5506], ["Ga", 0.3323, 0.0004, 0.5503], ["Ga", 0.1664, 0.1671, 0.5499], ["Ga", 0.3337, 0.5011, 0.5499], ["Ga", 0.499, 0.833, 0.549], ["Ga", 0.5012, 0.3341, 0.5494], ["Ga", 0.6672, 0.6676, 0.5494], ["Ga", 0.832, 0.0005, 0.5485], ["Ga", 0.6671, 0.1683, 0.55], ["Ga", 0.8321, 0.4983, 0.5495], ["Ga", 0.0009, 0.8328, 0.5489], ["Ga", 0.0002, 0.3332, 0.5494], ["N", 0.0, 0.5, 0.5356], ["N", 0.1667, 0.8333, 0.5356], ["N", 0.0, 0.0, 0.5356], ["N", 0.1667, 0.3333, 0.5356], ["N", 0.3333, 0.6667, 0.5356], ["N", 0.3333, 0.1667, 0.5356], ["N", 0.5, 0.5, 0.5356], ["N", 0.6667, 0.8333, 0.5356], ["N", 0.5, 0.0, 0.5356], ["N", 0.6667, 0.3333, 0.5356], ["N", 0.8333, 0.6667, 0.5356], ["N", 0.8333, 0.1667, 0.5356], ["Ga", 0.0, 0.5, 0.4934], ["Ga", 0.1667, 0.8333, 0.4934], ["Ga", 0.0, 0.0, 0.4934], ["Ga", 0.1667, 0.3333, 0.4934], ["Ga", 0.3333, 0.6667, 0.4934], ["Ga", 0.3333, 0.1667, 0.4934], ["Ga", 0.5, 0.5, 0.4934], ["Ga", 0.6667, 0.8333, 0.4934], ["Ga", 0.5, 0.0, 0.4934], ["Ga", 0.6667, 0.3333, 0.4934], ["Ga", 0.8333, 0.6667, 0.4934], ["Ga", 0.8333, 0.1667, 0.4934], ["N", 0.1667, 0.6667, 0.4795], ["N", 0.3333, 1.0, 0.4795], ["N", 0.1667, 0.1667, 0.4795], ["N", 0.3333, 0.5, 0.4795], ["N", 0.5, 0.8333, 0.4795], ["N", 0.5, 0.3333, 0.4795], ["N", 0.6667, 0.6667, 0.4795], ["N", 0.8333, 1.0, 0.4795], ["N", 0.6667, 0.1667, 0.4795], ["N", 0.8333, 0.5, 0.4795], ["N", 0.0, 0.8333, 0.4795], ["N", 1.0, 0.3333, 0.4795], ["Ga", 0.1667, 0.6667, 0.4373], ["Ga", 0.3333, 1.0, 0.4373], ["Ga", 0.1667, 0.1667, 0.4373], ["Ga", 0.3333, 0.5, 0.4373], ["Ga", 0.5, 0.8333, 0.4373], ["Ga", 0.5, 0.3333, 0.4373], ["Ga", 0.6667, 0.6667, 0.4373], ["Ga", 0.8333, 1.0, 0.4373], ["Ga", 0.6667, 0.1667, 0.4373], ["Ga", 0.8333, 0.5, 0.4373], ["Ga", 0.0, 0.8333, 0.4373], ["Ga", 1.0, 0.3333, 0.4373], ["N", 0.0, 0.5, 0.4235], ["N", 0.1667, 0.8333, 0.4235], ["N", 0.0, 0.0, 0.4235], ["N", 0.1667, 0.3333, 0.4235], ["N", 0.3333, 0.6667, 0.4235], ["N", 0.3333, 0.1667, 0.4235], ["N", 0.5, 0.5, 0.4235], ["N", 0.6667, 0.8333, 0.4235], ["N", 0.5, 0.0, 0.4235], ["N", 0.6667, 0.3333, 0.4235], ["N", 0.8333, 0.6667, 0.4235], ["N", 0.8333, 0.1667, 0.4235], ["Ga", 0.0, 0.5, 0.3813], ["Ga", 0.1667, 0.8333, 0.3813], ["Ga", 0.0, 0.0, 0.3813], ["Ga", 0.1667, 0.3333, 0.3813], ["Ga", 0.3333, 0.6667, 0.3813], ["Ga", 0.3333, 0.1667, 0.3813], ["Ga", 0.5, 0.5, 0.3813], ["Ga", 0.6667, 0.8333, 0.3813], ["Ga", 0.5, 0.0, 0.3813], ["Ga", 0.6667, 0.3333, 0.3813], ["Ga", 0.8333, 0.6667, 0.3813], ["Ga", 0.8333, 0.1667, 0.3813], ["N", 0.1667, 0.6667, 0.3675], ["N", 0.3333, 1.0, 0.3675], ["N", 0.1667, 0.1667, 0.3675], ["N", 0.3333, 0.5, 0.3675], ["N", 0.5, 0.8333, 0.3675], ["N", 0.5, 0.3333, 0.3675], ["N", 0.6667, 0.6667, 0.3675], ["N", 0.8333, 1.0, 0.3675], ["N", 0.6667, 0.1667, 0.3675], ["N", 0.8333, 0.5, 0.3675], ["N", 0.0, 0.8333, 0.3675], ["N", 1.0, 0.3333, 0.3675], ["H", 0.3333, 1.0, 0.3454], ["H", 0.1667, 0.1667, 0.3454], ["H", 0.3333, 0.5, 0.3454], ["H", 0.5, 0.8333, 0.3454], ["H", 0.6667, 0.6667, 0.3454], ["H", 0.6667, 0.1667, 0.3454], ["H", 0.8333, 0.5, 0.3454], ["H", 0.0, 0.8333, 0.3454], ["H", 1.0, 0.3333, 0.3454], ["Ga", 0.994, 0.5019, 0.9957], ["Ga", 0.1669, 0.8314, 0.0063], ["Ga", 0.0053, 0.0081, 0.0024], ["Ga", 0.1696, 0.334, 0.0001], ["Ga", 0.3358, 0.6667, 0.001], ["Ga", 0.3346, 0.1642, 0.9984], ["Ga", 0.5025, 0.4995, 0.0067], ["Ga", 0.6721, 0.8376, 0.0006], ["Ga", 0.4999, 0.9945, 0.9986], ["Ga", 0.6823, 0.3342, 0.0004], ["Ga", 0.8325, 0.6637, 0.9998], ["Ga", 0.8319, 0.1753, 0.9976], ["N", 0.1661, 0.6641, 0.0138], ["N", 0.3348, 0.9989, 0.0136], ["N", 0.1749, 0.1706, 0.0145], ["N", 0.3358, 0.499, 0.0148], ["N", 0.5028, 0.8313, 0.0139], ["N", 0.5071, 0.332, 0.0111], ["N", 0.6687, 0.6679, 0.0139], ["N", 0.8364, 0.0068, 0.0145], ["N", 0.6609, 0.1584, 0.0145], ["N", 0.8381, 0.5045, 0.0154], ["N", 0.9997, 0.8346, 0.0131], ["N", 0.0034, 0.3393, 0.0117], ["Ga", 0.1655, 0.664, 0.0563], ["Ga", 0.3355, 0.0011, 0.0564], ["Ga", 0.168, 0.1677, 0.0563], ["Ga", 0.332, 0.4996, 0.057], ["Ga", 0.5008, 0.8337, 0.0559], ["Ga", 0.5013, 0.3314, 0.056], ["Ga", 0.6685, 0.6686, 0.0567], ["Ga", 0.8334, 0.0019, 0.056], ["Ga", 0.6665, 0.1647, 0.056], ["Ga", 0.835, 0.5005, 0.0564], ["Ga", 0.9987, 0.8333, 0.0566], ["Ga", 0.9994, 0.3341, 0.0547], ["N", 0.0, 0.5, 0.0699], ["N", 0.1667, 0.8333, 0.0699], ["N", 0.0, 0.0, 0.0699], ["N", 0.1667, 0.3333, 0.0699], ["N", 0.3333, 0.6667, 0.0699], ["N", 0.3333, 0.1667, 0.0699], ["N", 0.5, 0.5, 0.0699], ["N", 0.6667, 0.8333, 0.0699], ["N", 0.5, 0.0, 0.0699], ["N", 0.6667, 0.3333, 0.0699], ["N", 0.8333, 0.6667, 0.0699], ["N", 0.8333, 0.1667, 0.0699], ["Ga", 0.0, 0.5, 0.1121], ["Ga", 0.1667, 0.8333, 0.1121], ["Ga", 0.0, 0.0, 0.1121], ["Ga", 0.1667, 0.3333, 0.1121], ["Ga", 0.3333, 0.6667, 0.1121], ["Ga", 0.3333, 0.1667, 0.1121], ["Ga", 0.5, 0.5, 0.1121], ["Ga", 0.6667, 0.8333, 0.1121], ["Ga", 0.5, 0.0, 0.1121], ["Ga", 0.6667, 0.3333, 0.1121], ["Ga", 0.8333, 0.6667, 0.1121], ["Ga", 0.8333, 0.1667, 0.1121], ["N", 0.1667, 0.6667, 0.1259], ["N", 0.3333, 1.0, 0.1259], ["N", 0.1667, 0.1667, 0.1259], ["N", 0.3333, 0.5, 0.1259], ["N", 0.5, 0.8333, 0.1259], ["N", 0.5, 0.3333, 0.1259], ["N", 0.6667, 0.6667, 0.1259], ["N", 0.8333, 1.0, 0.1259], ["N", 0.6667, 0.1667, 0.1259], ["N", 0.8333, 0.5, 0.1259], ["N", 0.0, 0.8333, 0.1259], ["N", 1.0, 0.3333, 0.1259], ["Ga", 0.1667, 0.6667, 0.1681], ["Ga", 0.3333, 1.0, 0.1681], ["Ga", 0.1667, 0.1667, 0.1681], ["Ga", 0.3333, 0.5, 0.1681], ["Ga", 0.5, 0.8333, 0.1681], ["Ga", 0.5, 0.3333, 0.1681], ["Ga", 0.6667, 0.6667, 0.1681], ["Ga", 0.8333, 1.0, 0.1681], ["Ga", 0.6667, 0.1667, 0.1681], ["Ga", 0.8333, 0.5, 0.1681], ["Ga", 0.0, 0.8333, 0.1681], ["Ga", 1.0, 0.3333, 0.1681], ["N", 0.0, 0.5, 0.1819], ["N", 0.1667, 0.8333, 0.1819], ["N", 0.0, 0.0, 0.1819], ["N", 0.1667, 0.3333, 0.1819], ["N", 0.3333, 0.6667, 0.1819], ["N", 0.3333, 0.1667, 0.1819], ["N", 0.5, 0.5, 0.1819], ["N", 0.6667, 0.8333, 0.1819], ["N", 0.5, 0.0, 0.1819], ["N", 0.6667, 0.3333, 0.1819], ["N", 0.8333, 0.6667, 0.1819], ["N", 0.8333, 0.1667, 0.1819], ["Ga", 0.0, 0.5, 0.2242], ["Ga", 0.1667, 0.8333, 0.2242], ["Ga", 0.0, 0.0, 0.2242], ["Ga", 0.1667, 0.3333, 0.2242], ["Ga", 0.3333, 0.6667, 0.2242], ["Ga", 0.3333, 0.1667, 0.2242], ["Ga", 0.5, 0.5, 0.2242], ["Ga", 0.6667, 0.8333, 0.2242], ["Ga", 0.5, 0.0, 0.2242], ["Ga", 0.6667, 0.3333, 0.2242], ["Ga", 0.8333, 0.6667, 0.2242], ["Ga", 0.8333, 0.1667, 0.2242], ["N", 0.1667, 0.6667, 0.238], ["N", 0.3333, 1.0, 0.238], ["N", 0.1667, 0.1667, 0.238], ["N", 0.3333, 0.5, 0.238], ["N", 0.5, 0.8333, 0.238], ["N", 0.5, 0.3333, 0.238], ["N", 0.6667, 0.6667, 0.238], ["N", 0.8333, 1.0, 0.238], ["N", 0.6667, 0.1667, 0.238], ["N", 0.8333, 0.5, 0.238], ["N", 0.0, 0.8333, 0.238], ["N", 1.0, 0.3333, 0.238], ["H", 0.3333, 1.0, 0.26], ["H", 0.1667, 0.1667, 0.26], ["H", 0.3333, 0.5, 0.26], ["H", 0.5, 0.8333, 0.26], ["H", 0.6667, 0.6667, 0.26], ["H", 0.6667, 0.1667, 0.26], ["H", 0.8333, 0.5, 0.26], ["H", 0.0, 0.8333, 0.26], ["H", 1.0, 0.3333, 0.26], ["Si", 0.495, 0.8462, 0.6565], ["Zr", 0.3302, 0.7098, 0.7663], ["O", 0.5762, 0.8369, 0.9051], ["O", 0.4002, 0.1332, 0.7657], ["Si", 0.8476, 0.9867, 0.9499], ["O", 0.0737, 0.6812, 0.7049], ["Zr", 0.5891, 0.1289, 0.7781], ["Zr", 0.4914, 0.4717, 0.8989], ["Si", 0.6336, 0.5605, 0.7245], ["O", 0.6246, 0.4111, 0.7384], ["O", 0.6801, 0.6314, 0.8973], ["O", 0.916, 0.9175, 0.6389], ["O", 0.7643, 0.5752, 0.6988], ["O", 0.5958, 0.5434, 0.8015], ["O", 0.5129, 0.9262, 0.8619], ["N", 0.9909, 0.7572, 0.9178], ["Zr", 0.0176, 0.4599, 0.7337], ["O", 0.5047, 0.3252, 0.9235], ["O", 0.084, 0.9405, 0.8031], ["O", 0.8952, 0.0027, 0.9162], ["O", 0.84, 0.4712, 0.9184], ["O", 0.5137, 0.9877, 0.6429], ["O", 0.9008, 0.3819, 0.697], ["O", 0.6108, 0.6668, 0.7004], ["O", 0.2483, 0.2499, 0.7957], ["O", 0.1727, 0.3736, 0.6448], ["Zr", 0.635, 0.9743, 0.7234], ["O", 0.9695, 0.3151, 0.7631], ["Zr", 0.0824, 0.7575, 0.821], ["O", 0.8238, 0.0223, 0.7104], ["O", 0.0927, 0.6661, 0.858], ["O", 0.5995, 0.1347, 0.7332], ["O", 0.2217, 0.417, 0.8298], ["Zr", 0.4305, 0.5232, 0.8271], ["Zr", 0.8267, 0.4789, 0.6688], ["O", 0.4801, 0.5255, 0.7417], ["Zr", 0.2189, 0.567, 0.9292], ["O", 0.0032, 0.0931, 0.7588], ["Zr", 0.2542, 0.8799, 0.7081], ["O", 0.4923, 0.9731, 0.9598], ["O", 0.3192, 0.1316, 0.9599], ["Si", 0.5899, 0.8316, 0.8703], ["N", 0.232, 0.546, 0.7375], ["Si", 0.0356, 0.9315, 0.6613], ["O", 0.5016, 0.6715, 0.8575], ["O", 0.7184, 0.8477, 0.962], ["O", 0.1876, 0.337, 0.961], ["Si", 0.4481, 0.0047, 0.842], ["O", 0.3288, 0.6468, 0.9626], ["O", 0.4796, 0.9872, 0.8089], ["Si", 0.9194, 0.6109, 0.9384], ["Si", 0.4963, 0.3617, 0.6579], ["Si", 0.1428, 0.2554, 0.8198], ["N", 0.1126, 0.9306, 0.7329], ["Zr", 0.4579, 0.2209, 0.7247], ["O", 0.7481, 0.0767, 0.7708], ["Zr", 0.0965, 0.2112, 0.9286], ["O", 0.138, 0.8783, 0.6485], ["O", 0.5402, 0.5222, 0.6454], ["N", 0.2453, 0.1974, 0.9059], ["N", 0.6411, 0.3446, 0.6503], ["O", 0.8147, 0.6189, 0.962], ["Si", 0.9184, 0.1606, 0.7767], ["O", 0.3753, 0.0732, 0.6959], ["Zr", 0.8591, 0.8124, 0.8948], ["Zr", 0.9291, 0.9605, 0.831], ["O", 0.795, 0.3264, 0.9712], ["Zr", 0.4898, 0.9516, 0.9185], ["O", 0.3537, 0.7074, 0.6463], ["O", 0.8561, 0.163, 0.6444], ["O", 0.3516, 0.8706, 0.7415], ["O", 0.6923, 0.3143, 0.7923], ["O", 0.2772, 0.9395, 0.8493], ["Zr", 0.1922, 0.077, 0.7707], ["O", 0.0044, 0.0297, 0.9628], ["N", 0.999, 0.8636, 0.8623], ["O", 0.4344, 0.6559, 0.7964], ["O", 0.0374, 0.5809, 0.9571], ["O", 0.6609, 0.1369, 0.9115], ["N", 0.97, 0.1602, 0.8116], ["O", 0.0287, 0.3469, 0.9173], ["O", 0.264, 0.2297, 0.733], ["Zr", 0.8223, 0.2908, 0.9292], ["O", 0.974, 0.4693, 0.644], ["Zr", 0.028, 0.0768, 0.714], ["O", 0.4934, 0.163, 0.8512], ["Zr", 0.1436, 0.8077, 0.8866], ["O", 0.4306, 0.3759, 0.8594], ["O", 0.4991, 0.8683, 0.6913], ["Zr", 0.307, 0.4231, 0.7184], ["O", 0.8911, 0.628, 0.8095], ["O", 0.358, 0.2429, 0.6426], ["O", 0.358, 0.0441, 0.9069], ["O", 0.5538, 0.8206, 0.7525], ["O", 0.9277, 0.5618, 0.7526], ["Si", 0.3613, 0.1737, 0.9268], ["Zr", 0.9431, 0.7286, 0.7267], ["O", 0.3426, 0.5076, 0.9117], ["Zr", 0.0015, 0.3127, 0.666], ["O", 0.629, 0.8225, 0.6455], ["Zr", 0.3133, 0.1585, 0.8648], ["O", 0.9246, 0.8422, 0.6887], ["O", 0.8446, 0.1313, 0.9576], ["O", 0.2751, 0.755, 0.9107], ["O", 0.7562, 0.895, 0.8619], ["O", 0.1133, 0.0856, 0.675], ["O", 0.0889, 0.2916, 0.7056], ["N", 0.7557, 0.6755, 0.7503], ["O", 0.1961, 0.7206, 0.793], ["Zr", 0.7528, 0.5103, 0.7807], ["O", 0.4611, 0.3729, 0.6925], ["Zr", 0.6351, 0.7239, 0.7774], ["Zr", 0.7233, 0.7197, 0.6655], ["O", 0.7802, 0.8538, 0.803], ["O", 0.1435, 0.1528, 0.8463], ["O", 0.836, 0.6441, 0.6439]]}, "structure_after_r2scan": {"lattice_angstrom": [[9.567, 5.524, 0.0], [-9.567, 5.524, 0.0], [0.0, 0.0, 46.342]], "sites_fractional": [["Ga", 0.9979, 0.4973, 0.6045], ["Ga", 0.1625, 0.8399, 0.6087], ["Ga", 0.9871, 0.9934, 0.6026], ["Ga", 0.1683, 0.3363, 0.6062], ["Ga", 0.3313, 0.6692, 0.6067], ["Ga", 0.3336, 0.174, 0.6059], ["Ga", 0.5022, 0.5042, 0.605], ["Ga", 0.6624, 0.8371, 0.6037], ["Ga", 0.5, 0.0027, 0.6046], ["Ga", 0.661, 0.3331, 0.6083], ["Ga", 0.8363, 0.6657, 0.604], ["Ga", 0.8325, 0.1676, 0.6051], ["N", 0.1642, 0.6716, 0.5938], ["N", 0.3305, 0.0033, 0.5933], ["N", 0.1602, 0.1639, 0.5927], ["N", 0.3354, 0.5044, 0.5922], ["N", 0.4961, 0.8334, 0.5902], ["N", 0.5014, 0.3381, 0.5907], ["N", 0.6696, 0.6719, 0.592], ["N", 0.8261, 0.0007, 0.5899], ["N", 0.6666, 0.1715, 0.5922], ["N", 0.8298, 0.496, 0.5915], ["N", 0.0002, 0.8321, 0.5903], ["N", 0.0012, 0.3338, 0.5907], ["Ga", 0.1666, 0.6681, 0.5506], ["Ga", 0.3323, 0.0001, 0.5504], ["Ga", 0.1663, 0.167, 0.55], ["Ga", 0.3337, 0.5009, 0.5499], ["Ga", 0.4992, 0.8331, 0.549], ["Ga", 0.5012, 0.3341, 0.5494], ["Ga", 0.6671, 0.6673, 0.5495], ["Ga", 0.832, 0.0004, 0.5486], ["Ga", 0.6671, 0.1682, 0.55], ["Ga", 0.8321, 0.4983, 0.5497], ["Ga", 0.0008, 0.8326, 0.549], ["Ga", 0.0003, 0.3332, 0.5494], ["N", 0.0, 0.5, 0.5356], ["N", 0.1667, 0.8333, 0.5356], ["N", 0.0, 0.0, 0.5356], ["N", 0.1667, 0.3333, 0.5356], ["N", 0.3333, 0.6667, 0.5356], ["N", 0.3333, 0.1667, 0.5356], ["N", 0.5, 0.5, 0.5356], ["N", 0.6667, 0.8333, 0.5356], ["N", 0.5, 0.0, 0.5356], ["N", 0.6667, 0.3333, 0.5356], ["N", 0.8333, 0.6667, 0.5356], ["N", 0.8333, 0.1667, 0.5356], ["Ga", 0.0, 0.5, 0.4934], ["Ga", 0.1667, 0.8333, 0.4934], ["Ga", 0.0, 0.0, 0.4934], ["Ga", 0.1667, 0.3333, 0.4934], ["Ga", 0.3333, 0.6667, 0.4934], ["Ga", 0.3333, 0.1667, 0.4934], ["Ga", 0.5, 0.5, 0.4934], ["Ga", 0.6667, 0.8333, 0.4934], ["Ga", 0.5, 0.0, 0.4934], ["Ga", 0.6667, 0.3333, 0.4934], ["Ga", 0.8333, 0.6667, 0.4934], ["Ga", 0.8333, 0.1667, 0.4934], ["N", 0.1667, 0.6667, 0.4795], ["N", 0.3333, 1.0, 0.4795], ["N", 0.1667, 0.1667, 0.4795], ["N", 0.3333, 0.5, 0.4795], ["N", 0.5, 0.8333, 0.4795], ["N", 0.5, 0.3333, 0.4795], ["N", 0.6667, 0.6667, 0.4795], ["N", 0.8333, 1.0, 0.4795], ["N", 0.6667, 0.1667, 0.4795], ["N", 0.8333, 0.5, 0.4795], ["N", 0.0, 0.8333, 0.4795], ["N", 1.0, 0.3333, 0.4795], ["Ga", 0.1667, 0.6667, 0.4373], ["Ga", 0.3333, 1.0, 0.4373], ["Ga", 0.1667, 0.1667, 0.4373], ["Ga", 0.3333, 0.5, 0.4373], ["Ga", 0.5, 0.8333, 0.4373], ["Ga", 0.5, 0.3333, 0.4373], ["Ga", 0.6667, 0.6667, 0.4373], ["Ga", 0.8333, 1.0, 0.4373], ["Ga", 0.6667, 0.1667, 0.4373], ["Ga", 0.8333, 0.5, 0.4373], ["Ga", 0.0, 0.8333, 0.4373], ["Ga", 1.0, 0.3333, 0.4373], ["N", 0.0, 0.5, 0.4235], ["N", 0.1667, 0.8333, 0.4235], ["N", 0.0, 0.0, 0.4235], ["N", 0.1667, 0.3333, 0.4235], ["N", 0.3333, 0.6667, 0.4235], ["N", 0.3333, 0.1667, 0.4235], ["N", 0.5, 0.5, 0.4235], ["N", 0.6667, 0.8333, 0.4235], ["N", 0.5, 0.0, 0.4235], ["N", 0.6667, 0.3333, 0.4235], ["N", 0.8333, 0.6667, 0.4235], ["N", 0.8333, 0.1667, 0.4235], ["Ga", 0.0, 0.5, 0.3813], ["Ga", 0.1667, 0.8333, 0.3813], ["Ga", 0.0, 0.0, 0.3813], ["Ga", 0.1667, 0.3333, 0.3813], ["Ga", 0.3333, 0.6667, 0.3813], ["Ga", 0.3333, 0.1667, 0.3813], ["Ga", 0.5, 0.5, 0.3813], ["Ga", 0.6667, 0.8333, 0.3813], ["Ga", 0.5, 0.0, 0.3813], ["Ga", 0.6667, 0.3333, 0.3813], ["Ga", 0.8333, 0.6667, 0.3813], ["Ga", 0.8333, 0.1667, 0.3813], ["N", 0.1667, 0.6667, 0.3675], ["N", 0.3333, 1.0, 0.3675], ["N", 0.1667, 0.1667, 0.3675], ["N", 0.3333, 0.5, 0.3675], ["N", 0.5, 0.8333, 0.3675], ["N", 0.5, 0.3333, 0.3675], ["N", 0.6667, 0.6667, 0.3675], ["N", 0.8333, 1.0, 0.3675], ["N", 0.6667, 0.1667, 0.3675], ["N", 0.8333, 0.5, 0.3675], ["N", 0.0, 0.8333, 0.3675], ["N", 1.0, 0.3333, 0.3675], ["H", 0.3333, 1.0, 0.3454], ["H", 0.1667, 0.1667, 0.3454], ["H", 0.3333, 0.5, 0.3454], ["H", 0.5, 0.8333, 0.3454], ["H", 0.6667, 0.6667, 0.3454], ["H", 0.6667, 0.1667, 0.3454], ["H", 0.8333, 0.5, 0.3454], ["H", 0.0, 0.8333, 0.3454], ["H", 1.0, 0.3333, 0.3454], ["Ga", 0.9944, 0.5019, 0.9958], ["Ga", 0.1673, 0.8314, 0.0056], ["Ga", 0.0047, 0.0074, 0.0019], ["Ga", 0.1691, 0.3331, 0.9998], ["Ga", 0.3356, 0.666, 0.0005], ["Ga", 0.3335, 0.163, 0.9983], ["Ga", 0.5018, 0.4992, 0.0061], ["Ga", 0.6719, 0.8367, 0.0003], ["Ga", 0.4993, 0.9939, 0.9985], ["Ga", 0.6813, 0.3334, 0.9998], ["Ga", 0.8312, 0.6616, 0.9995], ["Ga", 0.8301, 0.1742, 0.9973], ["N", 0.1665, 0.6644, 0.0138], ["N", 0.3347, 0.9986, 0.0138], ["N", 0.1741, 0.1695, 0.0146], ["N", 0.3352, 0.4981, 0.0148], ["N", 0.5028, 0.8304, 0.0139], ["N", 0.5062, 0.3314, 0.0112], ["N", 0.6684, 0.6672, 0.014], ["N", 0.8361, 0.0061, 0.0145], ["N", 0.6606, 0.158, 0.0146], ["N", 0.8377, 0.5029, 0.0154], ["N", 0.9992, 0.8336, 0.0128], ["N", 0.0021, 0.3381, 0.0117], ["Ga", 0.1656, 0.6642, 0.0561], ["Ga", 0.3353, 0.0009, 0.0562], ["Ga", 0.1679, 0.1676, 0.0561], ["Ga", 0.332, 0.4995, 0.0568], ["Ga", 0.5008, 0.8336, 0.0557], ["Ga", 0.5013, 0.3313, 0.0557], ["Ga", 0.6683, 0.6685, 0.0565], ["Ga", 0.8333, 0.0019, 0.0558], ["Ga", 0.6664, 0.1646, 0.0558], ["Ga", 0.8349, 0.5003, 0.0562], ["Ga", 0.9987, 0.8332, 0.0562], ["Ga", 0.9992, 0.3339, 0.0545], ["N", 0.0, 0.5, 0.0699], ["N", 0.1667, 0.8333, 0.0699], ["N", 0.0, 0.0, 0.0699], ["N", 0.1667, 0.3333, 0.0699], ["N", 0.3333, 0.6667, 0.0699], ["N", 0.3333, 0.1667, 0.0699], ["N", 0.5, 0.5, 0.0699], ["N", 0.6667, 0.8333, 0.0699], ["N", 0.5, 0.0, 0.0699], ["N", 0.6667, 0.3333, 0.0699], ["N", 0.8333, 0.6667, 0.0699], ["N", 0.8333, 0.1667, 0.0699], ["Ga", 0.0, 0.5, 0.1121], ["Ga", 0.1667, 0.8333, 0.1121], ["Ga", 0.0, 0.0, 0.1121], ["Ga", 0.1667, 0.3333, 0.1121], ["Ga", 0.3333, 0.6667, 0.1121], ["Ga", 0.3333, 0.1667, 0.1121], ["Ga", 0.5, 0.5, 0.1121], ["Ga", 0.6667, 0.8333, 0.1121], ["Ga", 0.5, 0.0, 0.1121], ["Ga", 0.6667, 0.3333, 0.1121], ["Ga", 0.8333, 0.6667, 0.1121], ["Ga", 0.8333, 0.1667, 0.1121], ["N", 0.1667, 0.6667, 0.1259], ["N", 0.3333, 1.0, 0.1259], ["N", 0.1667, 0.1667, 0.1259], ["N", 0.3333, 0.5, 0.1259], ["N", 0.5, 0.8333, 0.1259], ["N", 0.5, 0.3333, 0.1259], ["N", 0.6667, 0.6667, 0.1259], ["N", 0.8333, 1.0, 0.1259], ["N", 0.6667, 0.1667, 0.1259], ["N", 0.8333, 0.5, 0.1259], ["N", 0.0, 0.8333, 0.1259], ["N", 1.0, 0.3333, 0.1259], ["Ga", 0.1667, 0.6667, 0.1681], ["Ga", 0.3333, 1.0, 0.1681], ["Ga", 0.1667, 0.1667, 0.1681], ["Ga", 0.3333, 0.5, 0.1681], ["Ga", 0.5, 0.8333, 0.1681], ["Ga", 0.5, 0.3333, 0.1681], ["Ga", 0.6667, 0.6667, 0.1681], ["Ga", 0.8333, 1.0, 0.1681], ["Ga", 0.6667, 0.1667, 0.1681], ["Ga", 0.8333, 0.5, 0.1681], ["Ga", 0.0, 0.8333, 0.1681], ["Ga", 1.0, 0.3333, 0.1681], ["N", 0.0, 0.5, 0.1819], ["N", 0.1667, 0.8333, 0.1819], ["N", 0.0, 0.0, 0.1819], ["N", 0.1667, 0.3333, 0.1819], ["N", 0.3333, 0.6667, 0.1819], ["N", 0.3333, 0.1667, 0.1819], ["N", 0.5, 0.5, 0.1819], ["N", 0.6667, 0.8333, 0.1819], ["N", 0.5, 0.0, 0.1819], ["N", 0.6667, 0.3333, 0.1819], ["N", 0.8333, 0.6667, 0.1819], ["N", 0.8333, 0.1667, 0.1819], ["Ga", 0.0, 0.5, 0.2242], ["Ga", 0.1667, 0.8333, 0.2242], ["Ga", 0.0, 0.0, 0.2242], ["Ga", 0.1667, 0.3333, 0.2242], ["Ga", 0.3333, 0.6667, 0.2242], ["Ga", 0.3333, 0.1667, 0.2242], ["Ga", 0.5, 0.5, 0.2242], ["Ga", 0.6667, 0.8333, 0.2242], ["Ga", 0.5, 0.0, 0.2242], ["Ga", 0.6667, 0.3333, 0.2242], ["Ga", 0.8333, 0.6667, 0.2242], ["Ga", 0.8333, 0.1667, 0.2242], ["N", 0.1667, 0.6667, 0.238], ["N", 0.3333, 1.0, 0.238], ["N", 0.1667, 0.1667, 0.238], ["N", 0.3333, 0.5, 0.238], ["N", 0.5, 0.8333, 0.238], ["N", 0.5, 0.3333, 0.238], ["N", 0.6667, 0.6667, 0.238], ["N", 0.8333, 1.0, 0.238], ["N", 0.6667, 0.1667, 0.238], ["N", 0.8333, 0.5, 0.238], ["N", 0.0, 0.8333, 0.238], ["N", 1.0, 0.3333, 0.238], ["H", 0.3333, 1.0, 0.26], ["H", 0.1667, 0.1667, 0.26], ["H", 0.3333, 0.5, 0.26], ["H", 0.5, 0.8333, 0.26], ["H", 0.6667, 0.6667, 0.26], ["H", 0.6667, 0.1667, 0.26], ["H", 0.8333, 0.5, 0.26], ["H", 0.0, 0.8333, 0.26], ["H", 1.0, 0.3333, 0.26], ["Si", 0.4945, 0.8434, 0.6564], ["Zr", 0.3234, 0.6986, 0.7662], ["O", 0.5701, 0.8256, 0.9056], ["O", 0.3918, 0.1183, 0.766], ["Si", 0.8463, 0.9858, 0.9496], ["O", 0.0636, 0.6717, 0.7039], ["Zr", 0.5803, 0.1133, 0.7785], ["Zr", 0.4888, 0.4656, 0.8988], ["Si", 0.6257, 0.5491, 0.7246], ["O", 0.6165, 0.3992, 0.7385], ["O", 0.6772, 0.6234, 0.8973], ["O", 0.9132, 0.9126, 0.6386], ["O", 0.7573, 0.5659, 0.6988], ["O", 0.5864, 0.5287, 0.8015], ["O", 0.5062, 0.9147, 0.8626], ["N", 0.9859, 0.7507, 0.9183], ["Zr", 0.0082, 0.4448, 0.7342], ["O", 0.5019, 0.3196, 0.9237], ["O", 0.0749, 0.9249, 0.8032], ["O", 0.894, 0.0022, 0.9159], ["O", 0.835, 0.4657, 0.9182], ["O", 0.516, 0.9861, 0.6429], ["O", 0.897, 0.374, 0.6967], ["O", 0.6053, 0.6589, 0.7008], ["O", 0.2419, 0.2384, 0.7954], ["O", 0.1713, 0.3688, 0.6447], ["Zr", 0.6302, 0.9633, 0.7238], ["O", 0.9613, 0.3008, 0.7635], ["Zr", 0.0733, 0.7431, 0.8209], ["O", 0.8182, 0.0124, 0.7101], ["O", 0.0838, 0.6532, 0.8584], ["O", 0.5917, 0.1217, 0.7335], ["O", 0.215, 0.402, 0.8307], ["Zr", 0.4232, 0.511, 0.8272], ["Zr", 0.8273, 0.4766, 0.669], ["O", 0.4736, 0.5165, 0.7419], ["Zr", 0.2142, 0.5589, 0.929], ["O", 0.9956, 0.08, 0.7587], ["Zr", 0.2452, 0.8685, 0.7074], ["O", 0.4869, 0.9669, 0.96], ["O", 0.3162, 0.126, 0.9601], ["Si", 0.5839, 0.8203, 0.8707], ["N", 0.2235, 0.5334, 0.7376], ["Si", 0.0299, 0.9235, 0.6614], ["O", 0.4958, 0.6608, 0.8578], ["O", 0.719, 0.8454, 0.9619], ["O", 0.188, 0.3327, 0.9611], ["Si", 0.4407, 0.9915, 0.8424], ["O", 0.3255, 0.6404, 0.9625], ["O", 0.4708, 0.9709, 0.8094], ["Si", 0.9131, 0.6041, 0.9386], ["Si", 0.4947, 0.3565, 0.6583], ["Si", 0.1372, 0.2415, 0.82], ["N", 0.1057, 0.9198, 0.7327], ["Zr", 0.4514, 0.2082, 0.7249], ["O", 0.7411, 0.0628, 0.7711], ["Zr", 0.0966, 0.2076, 0.9285], ["O", 0.1329, 0.8709, 0.6486], ["O", 0.5363, 0.5167, 0.6456], ["N", 0.2416, 0.1874, 0.906], ["N", 0.6417, 0.3436, 0.6503], ["O", 0.8069, 0.6104, 0.9622], ["Si", 0.9111, 0.1466, 0.777], ["O", 0.3691, 0.0627, 0.6958], ["Zr", 0.8551, 0.8061, 0.8954], ["Zr", 0.9222, 0.9479, 0.8307], ["O", 0.7869, 0.3207, 0.9702], ["Zr", 0.4846, 0.9422, 0.9186], ["O", 0.3523, 0.7069, 0.6457], ["O", 0.8566, 0.1599, 0.6439], ["O", 0.3418, 0.8554, 0.7405], ["O", 0.6834, 0.2991, 0.7921], ["O", 0.2706, 0.928, 0.8498], ["Zr", 0.1847, 0.0628, 0.7709], ["O", 0.0034, 0.0298, 0.9625], ["N", 0.9908, 0.851, 0.8628], ["O", 0.425, 0.6409, 0.7965], ["O", 0.0326, 0.5766, 0.9574], ["O", 0.6565, 0.127, 0.9114], ["N", 0.9645, 0.1463, 0.8117], ["O", 0.0258, 0.3431, 0.9181], ["O", 0.2579, 0.2169, 0.7334], ["Zr", 0.8167, 0.285, 0.9284], ["O", 0.9733, 0.4658, 0.644], ["Zr", 0.0217, 0.0663, 0.7139], ["O", 0.4886, 0.151, 0.8511], ["Zr", 0.1368, 0.7963, 0.8864], ["O", 0.4273, 0.3666, 0.86], ["O", 0.4976, 0.8619, 0.6911], ["Zr", 0.2988, 0.4102, 0.7195], ["O", 0.8834, 0.6152, 0.809], ["O", 0.3576, 0.2373, 0.6427], ["O", 0.3582, 0.0392, 0.9073], ["O", 0.5457, 0.8088, 0.7529], ["O", 0.9174, 0.5471, 0.7524], ["Si", 0.3593, 0.1673, 0.9269], ["Zr", 0.9357, 0.717, 0.7273], ["O", 0.3346, 0.4965, 0.9114], ["Zr", 0.0004, 0.3077, 0.666], ["O", 0.6272, 0.8177, 0.6453], ["Zr", 0.3113, 0.1498, 0.8652], ["O", 0.9193, 0.8337, 0.6887], ["O", 0.8396, 0.1275, 0.9578], ["O", 0.2703, 0.7467, 0.9106], ["O", 0.7497, 0.886, 0.8624], ["O", 0.1086, 0.0777, 0.6751], ["O", 0.083, 0.2815, 0.7058], ["N", 0.7473, 0.6637, 0.7504], ["O", 0.1864, 0.7093, 0.7924], ["Zr", 0.7423, 0.4949, 0.7808], ["O", 0.459, 0.3649, 0.693], ["Zr", 0.6268, 0.7106, 0.7776], ["Zr", 0.7167, 0.7115, 0.6659], ["O", 0.7728, 0.8401, 0.8033], ["O", 0.1418, 0.1388, 0.846], ["O", 0.8324, 0.64, 0.644]]}, "definitions": "The barrier for holes is the channel's valence edge less the insulator's, and that for electrons is the insulator's conduction edge less the channel's. By our own rule, the glass's valence edge passes over one filled level for every 20 anions, which in oxides usually puts it 0.2 to 0.7 eV under the highest, and with nitrogen can put it further. Its conduction edge passes over up to as many empty levels that are spread over fewer than ten atoms.", "run_times": ["r²SCAN and HSE06 on the channel's crystal (4 atoms): 11 s on 16 vCPUs (Intel Xeon).", "melt, quench and vibrations of the glass with PET-MAD, 6 runs (105 atoms): 953 to 1,936 s each on 4 vCPUs (AMD EPYC, Intel Xeon).", "r²SCAN relaxation of the glass in the DFT code, 6 runs (105 atoms): 197 to 907 s each on 16 vCPUs (AMD EPYC, Intel Xeon).", "levels of the glass in the DFT code, once with HSE06 and twice with dielectric-dependent PBE0, 6 runs (105 atoms): 199 to 550 s each on 16 vCPUs (AMD EPYC, Intel Xeon).", "melt and quench of the insulator on the channel with PET-MAD, 10 runs (284 atoms): 659 to 1,683 s each on 16 vCPUs (AMD EPYC, Intel Xeon).", "r²SCAN relaxation of the stack in the DFT code, 10 runs (374 atoms): 329 to 1,297 s each on 16 vCPUs (Intel Xeon)."]}